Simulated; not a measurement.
{"formula": "Ni5Pt", "space_group": "C2/m", "property": "magnetic ground state among collinear orders", "method": {"name": "r²SCAN", "program": "dft", "known_error": "On metals of V to Ni other than oxides and halides in our tests, it told rightly whether a magnet has a net moment or is an antiferromagnet in 82 of 96, made strong magnets' net moments 14% too large on average, and gave moments to 13 of 22 that have no magnetic order. Its competing phases and elements may have used one too. Put on one zero, their energies agreed within 0.13 meV per atom in nine of ten, but about one magnetic run in fifty ended in another state."}, "notes": ["The moments are spins alone, and a site's is that within a sphere whose radius is about 0.4 of its atom's shortest bond.", "A label such as Ni1 counts that element's sites, in the structure's order.", "The values with spin–orbit coupling rest on a further run, with no atom moved and the spins started along c. All the others leave it out.", "Moments that are too large can reverse the polarisation's sign, as they do in iron.", "In our tests r²SCAN made most magnetic metals' net moments too large, a few by over half. A weak moment can be several times too large, and even a large one may not be real."], "caution": "Some of these results are doubtful; see the notes after them.", "structure": {"cell": {"a": 4.385, "b": 7.604, "c": 4.388, "beta": 109.28}, "sites": [["Ni", "2a", 0, 0, 0], ["Ni", "4g", 0, 0.3285, 0], ["Ni", "4h", 0, 0.1664, 0.5], ["Pt", "2d", 0, 0.5, 0.5]], "relaxed_in": "r²SCAN", "starting_structure": "a calculated one from the Alexandria database"}, "values": {"magnetic_order": "ferromagnetic", "kind_of_order_is_decided_in_this_method": true, "net_moment_μB_per_formula_unit": 4.08, "magnetisation_T": 0.69, "site_moments_μB": {"Ni1": 0.87, "Ni2": 0.86, "Ni3": 0.77, "Pt": 0.32}, "spin_polarisation_at_fermi_level_percent": -67, "with_spin_orbit": {"sizes_of_spin_moments_μB": {"Ni": {"from": 0.77, "to": 0.87}, "Pt": 0.33}, "net_spin_moment_μB_per_formula_unit": 4.11}, "without_it_on_the_same_k_points": {"sizes_of_spin_moments_μB": {"Ni": 0.84, "Pt": 0.33}, "net_spin_moment_μB_per_formula_unit": 4.17}, "list_of_orders": [{"order": "parallel spins", "energy_meV_per_magnetic_atom": 0}, {"order": "spins opposed in none of the Ni2–Ni2 pairs at 2.50 Å and half of the Ni2–Ni3 pairs at 2.52 Å (0.2 μB on Pt)", "energy_meV_per_magnetic_atom": 74}, {"order": "spins opposed in half of the Ni2–Ni2 pairs at 2.50 Å and half of the Ni2–Ni3 pairs at 2.52 Å (0.1 μB on Pt)", "energy_meV_per_magnetic_atom": 91}, {"order": "spins opposed in all of the Ni2–Ni2 pairs at 2.50 Å and all of the Ni2–Ni3 pairs at 2.52 Å (0.6 μB on Ni)", "energy_meV_per_magnetic_atom": 94}]}, "ground_state": {"method": "r²SCAN", "program": "dft", "energy_above_hull_meV_per_atom": 8}, "notes_on_the_results": {"notes": ["By their coarse meshes of k-points, the list's energies can be several meV off.", "The polarisation is averaged over about 0.1 eV, and is negative since it favours the minority spin.", "This is the lowest state found from 34 collinear starts. The list's distances and energies, per Ni, are from rougher runs with fewer k-points, on the structure relaxed from parallel spins. With the two compared states relaxed and with the full k-points, the best other state lies 71 meV per Ni higher. The list leaves out further states, from +97 up."]}}